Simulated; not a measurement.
{"formula": "InVO4", "space_group": "P2/c", "property": "point defect", "of": {"defect": "Sn on In's site"}, "method": {"name": "HSE06 supercell at one k-point, with the atoms held where r²SCAN left them after a search in PBEsol, and corrected for its size", "program": "VASP 6.6.1, with our DFT code for the band gap and the permittivities, and pydefect 0.10.1 for the correction", "known_error": "Twenty donors' levels were 0.13 eV from measured ones on average, but the eight deeper than 0.1 eV were 0.3 off and the worst 1.2."}, "notes": ["Charges from +1 to −1 were calculated, in a supercell of 96 atoms whose images lie 11.0 Å apart. There, at one mean-value k-point, away from Γ, VASP relaxed ten defect structures with PBEsol, and then, with r²SCAN, the best at each charge that the defect held. A relaxation stops, often at its first step in the second functional, once it is predicted to gain under 4 meV more in the first or 8 meV in the second, and that gain is counted. One that runs out of steps may have up to 50 meV left. The size correction (after Kumagai and Oba) uses a static permittivity of 19 to 47 by axis.", "Only the nearest neighbours are listed, so longer bonds may be left out.", "In such a compound of V, HSE06's gap may be too wide as well as too narrow, and the levels' depths err with it.", "The remaining notes are on the crystal's structure and ground state.", "A real form can lie above another if it is made at high pressure or temperature. DFT can also misrank two forms, as r²SCAN puts rutile above anatase, and hcp Co above bcc.", "The gap in r²SCAN is typically 20 to 30% too narrow, by our tests."], "caution": "Some of these results are doubtful; see the notes after them.", "structure": {"cell": {"a": 4.737, "b": 5.632, "c": 4.942, "beta": 92.15}, "sites": [["In", "2e", 0, 0.2005, 0.25], ["V", "2f", 0.5, 0.6809, 0.25], ["O", "4g", 0.2515, 0.1235, 0.611], ["O", "4g", 0.2897, 0.4032, 0.0441]], "relaxed_in": "r²SCAN", "starting_structure": "a calculated one from the Materials Project"}, "values": {"host_band_gap_eV": 3.04, "stable_charges": [1, 0], "further_charges_may_be_stable": true, "transition_levels": [{"charges": "+1/0", "above_valence_band_eV": 2.22, "below_conduction_band_eV": 0.82}]}, "ground_state": {"method": "r²SCAN", "program": "our DFT code", "energy_above_hull_meV_per_atom": 57, "magnetic_order": "none"}, "notes_on_the_results": {"notes": ["VASP then ran HSE06 on three of the defect's structures and on the perfect cell, with the atoms held. Those are the states that were stable in r²SCAN or might become so, and the hybrid hasn't tested any other charge. The valence-band top is the perfect cell's highest level, moved by r²SCAN's step from its k-point to the true top, and the gap of 3.0 eV is HSE06's by our DFT code.", "As the Fermi level rises through the gap, the defect's charge goes from +1 to 0. (+1/0) lies 2.22 eV above the valence-band top and 0.82 eV below the conduction-band bottom. No negative state was found to be stable in the gap (but no starting structure put a second electron into the first one's distortion).", "Counting from the valence-band top, the study from r²SCAN's energies, in the same gap, has (+1/0) at 2.69 eV. That study's energy at a charge of 0 isn't plain r²SCAN's, whose self-interaction tends to spread a carrier. The trapped electron's energy is taken from its orbital, as calculated in the same structure without that carrier.", "At a charge of +1, it has 6 O at 2.03 to 2.19 Å, where In had 6 O at 2.08 to 2.30 Å. At a charge of 0, with one unpaired electron and 80% of the atoms' spin on one V, it has 6 O at 2.03 to 2.20 Å, where In had 6 O at 2.08 to 2.30 Å.", "At a charge of 0, HSE06 leaves a force of 1.4 eV/Å, net of any in the perfect cell, on an atom, so that state might gain up to some tenths of an eV by relaxing. With self-interaction taken out, the study in r²SCAN traps an electron 0.35 eV from the conduction-band bottom, at a charge of 0. Methods can differ by half an eV or more on such a carrier, even on one structure.", "At a charge of −1 the extra electrons spread widely from each of the search's usual starting structures that settled in PBEsol, whose conduction band lies too low. So four distorted starting structures were relaxed again at a k-point where that band lies 0.07 eV higher. None gave a settled structure with those electrons localised in the gap. A DX centre isn't ruled out.", "The remaining notes are on the crystal's structure and ground state.", "The crystal lies 57 meV per atom above another structure of this formula, a measured one (COD 2106117) in space group Cmcm."]}, "run_times": {"this_property": ["Our DFT code, r²SCAN single point (12 atoms, 72 k-points): 10 s on 4 vCPUs (AMD EPYC).", "Our DFT code, HSE06 single point with band energies (12 atoms, 72 k-points, bands at 2 k-points): 41 s on 16 vCPUs (AMD EPYC).", "Our DFT code, r²SCAN single point with band energies (12 atoms, 160 k-points, bands at 4 k-points): 9 s on 4 vCPUs (AMD EPYC).", "Our DFT code, r²SCAN DFPT Γ-point phonons, permittivity and Born charges with their ground state (12 atoms, 108 k-points, further k-points of its own for the field's response): 29 s on 16 vCPUs (AMD EPYC).", "pydefect, finite-size charge corrections, 18 runs: 1 to 3 s each on 4 vCPUs, summing to 40 s.", "Its runs, timed or not, include those on the perfect crystal, and the semilocal search for the defect's structures."]}}